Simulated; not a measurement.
{"title": "HBr splitting its H–Br bond, from starts over In and O, on fluorinated bixbyite In₂O₃(111), with 3.4 bridging F per nm²", "sort": "an etchant's dissociation", "process": "chemical etching, by neutral molecules or atoms in a vacuum, with no ions, light or solvent", "equation": "the surface + HBr(g) → Br (on 3 In) + H (on 1 O)", "notation": "A star marks an atom that is bound to the rest of the solid, a dot a dangling bond, and (g) one molecule or atom in the gas.", "surface": "fluorinated bixbyite In₂O₃(111), with 3.4 bridging F per nm².", "molecules": ["HBr, hydrogen bromide"], "series": [{"series": "A molecule parts over two of the surface's atoms (the proton's relay: none; the surface: fluorinated bixbyite In₂O₃(111), with 3.4 bridging F per nm²; the atoms to which its halves are drawn: In and O)", "what_changes": "the etchant", "here": "HBr"}, {"series": "A molecule parts over two of the surface's atoms (the etchant: HBr; the proton's relay: none; the atoms to which its halves are drawn: a cation and O)", "what_changes": "the surface and its site", "here": "fluorinated bixbyite In₂O₃(111), with 3.4 bridging F per nm²; In and O"}], "method": {"slab": "The slab was cut from the bulk crystal, with 3 trilayers, of which the lowest is held. Some of the top layer's O were each exchanged for two F, at places that were sought with the learned potential PET-MAD and ranked in r²SCAN+rVV10. Its back has the same ending, which is held too. For this record DFT relaxed all but the 43 held atoms of the slab's 126 (In₄₈O₆₆F₁₂), in a periodic cell of 14.32 by 14.32 Å at 120° (1.78 nm²) that is 25 Å high. The cell's sides and the held atoms' places were set beforehand, with our DFT code, another plane-wave PAW code.", "dft": "Plane-wave PAW DFT in VASP 6.6.1, with a cutoff of 500 eV, the Γ point alone, Gaussian smearing of 0.01 eV and a dipole correction. Each gas is one molecule in a box, at the same cutoff. The PAW datasets are VASP's Br_GW, F_GW_new, H_GW, In_d and O_GW_new, whose projectors are applied in real space on slabs. Structures were converged on r²SCAN+rVV10's own forces, to 0.03 eV/Å unless a doubt says otherwise, by our optimiser, in which a learned potential only chooses the next point. Each energy is then a single point from a fresh start, with its total moment held at a whole number. Where a closed shell on a slab had orbitals that polarise easily, or a narrow gap, a start with opposed moments was tried too, and a triplet if that won, if the gap was narrow or, in r²SCAN+rVV10, if one atom had filled and empty levels close together. A molecule with a small gap was tried at other total moments. Other methods began from r²SCAN+rVV10's moments, and on a slab kept an open shell's total. The lowest state is given, and that search can miss a lower one. The values in HSE06-D3(BJ), rev-vdW-DF2 and RPBE are such single points on r²SCAN+rVV10's structures, and not those methods' own minima or saddles. RPBE has no dispersion term, so can put a state that dispersion binds, as it does a large adsorbed molecule, far too high. Short launches in RPBE start each run, seed its spins, and print the charges of r²SCAN+rVV10's orbitals, which they then hold still. Their energies and forces, of which VASP can warn, aren't used. HSE06's exact exchange is on VASP's coarser grid (PRECFOCK = Fast), which by an estimate puts about 1% of such cases off by 0.02 to 0.05 eV, or over 10% of a small value.", "search": "Paths were searched with the potential PET-MAD (PET-MAD-S 1.6, learned from r²SCAN without spin), with D3(BJ) added. From 5 choices of reacting atoms it relaxed 80 poses with the bonds half made, tried to climb from 6 of them to saddles, and drove the bonds from 10 other starts, and found 10 paths, repeats included. The choices were of these sorts: over two bonded atoms; over two atoms that aren't bonded. One of the lowest paths was then tried in DFT. A lower path, or another reaction altogether, may exist. Any barrier between the gas and the path's start wasn't searched for in DFT. Beside those counts, a second search from 25 new starts, with another learned potential, offered DFT no further path.", "zero_point_terms": "They are harmonic, from the vibrations of 10 atoms at and around the reacting bonds, with all the others held. DFT's are from central differences of 0.03 Å, which soften the turning of an X–H, so that a free H₂'s or HF's reads up to about 200i cm⁻¹. "}, "known_errors": ["This sort of step hasn't been checked against measurements. Where 17 saddles from the same search were set against experiments, mostly for small molecules on silicon and metals, r²SCAN+rVV10's energy from the gas was off by 0.38 eV on average (70% of their mean size), and too low in 16. These checks, and any counts of repeated searches, are from calculations in our DFT code, another code. The quickest 26 of 28 steps that were searched afresh in both codes had the same sort of outcome, though in one a search found only a part of the path. Their r²SCAN+rVV10 barriers and other energies differed by a mean 0.018 eV (under 2%), and by at most 0.05 eV but for two reaction energies (0.13 and 0.28 eV), whose searches probably found different products. The other 2 weren't compared.", "In a random 44 steps with a whole barrier, a harder search from another seed moved that by a mean 0.04 eV (3%), and lowered no highest saddle by over 0.05 eV, but in two it found only a barrier 0.3 or 0.5 eV (5 or 48%) higher. Of eight with a partial or stray path, it lowered one by 1.05 eV (75% of those barriers' mean). Of 11 with no barrier, it gave a saddle in one. ", "Energies are electronic ones, extrapolated to no smearing, with no zero-point, thermal or entropy terms and no spin–orbit coupling. They hold for this slab and coverage, and the slab's size wasn't varied for this case."], "reacting_bonds": {"mechanism_searched": "The molecule's Br is drawn towards In, but may end elsewhere. Its H is drawn towards O, but may end elsewhere.", "site_and_mechanism": "over two bonded atoms", "bonds_to_break": ["Br127–H128"], "pairs_that_the_search_drew_together": ["In96–Br127", "O112–H128"]}, "outcome": "No barrier was found along this path. DFT followed it downhill to the reacted state. It starts 0.25 eV below the reactants apart, with the gas's nearest atom 2.7 Å from one of the surface's.", "values": [{"quantity": "barrier from the path's start to its end", "definition": "No saddle was found, in r²SCAN+rVV10. The other methods didn't test that.", "eV": {"r²SCAN+rVV10": 0.0}}, {"quantity": "reaction energy", "definition": "The energy of the path's end less that of the reactants apart. It's negative where the step releases energy. The product is the minimum in which this path ends, and may not be the lowest.", "eV": {"r²SCAN+rVV10": -2.02, "HSE06-D3(BJ)": -2.05, "rev-vdW-DF2": -1.78, "RPBE": -1.16}, "agreement": "The slab's 3 methods with dispersion agree on the sign, and span 0.27 eV, or 13% of r²SCAN+rVV10's value. RPBE, without dispersion, has the same sign as r²SCAN+rVV10.", "zero_point_term_to_add_eV": {"r²SCAN+rVV10": 0.16}}], "notes": ["A separate search over sites and conformers found no product of this equation alone that lies more than 0.05 eV below this path's."], "states": {"about": "All of these are r²SCAN+rVV10's, unless a key names another method. An atom's number is its place in the cell, and a bonded neighbour is any atom within about 1.3 times the sum of the covalent radii, which at a saddle can be a mere contact. Energies count from the surface before the step, with any arriving gas far away. Stiff vibrations are the harmonic ones above 1300 cm⁻¹, of the atoms around the reacting bonds alone. A slab's gap and edges are those of the whole thin slab at its k-points, surface states and underside included, so they aren't the material's own. Where a molecule has no bound empty level, its LUMO is a state of its box. The dipole is the whole cell's, and is positive where its positive end is on top. Bader's charges are from VASP's smooth valence density, in basins that critic2 found, and in tests lay up to 0.23 e from those of our DFT code (about 6% of Si's, and 10% of H's). ", "in_order": [{"state": "the surface before the step", "is": "a minimum", "bonded_neighbours_Å": {"In96": "O95 2.07, O112 2.09, O73 2.21, O93 2.21, O90 2.24", "O112": "In96 2.09, In100 2.13, In103 2.15"}, "bader_charges_e": {"In96": 1.88, "O112": -1.21}, "gap_eV": {"r²SCAN+rVV10": 1.73, "HSE06-D3(BJ)": 2.7}, "band_edges_from_the_vacuum_eV": {"r²SCAN+rVV10": {"highest_filled": -7.26, "lowest_empty": -5.52}, "HSE06-D3(BJ)": {"highest_filled": -7.98, "lowest_empty": -5.27}}, "dipole_e_Å": -0.01}, {"state": "the arriving gas", "is": "a molecule of HBr", "lengths_Å": {"Br127–H128": 1.42}, "stiff_vibrations_per_cm": [2650], "bonded_neighbours_Å": {"Br127": "H128 1.42", "H128": "Br127 1.42"}, "bader_charges_e": {"Br127": -0.13, "H128": 0.13}, "homo_lumo_gap_eV": {"r²SCAN+rVV10": 6.77, "HSE06-D3(BJ)": 7.31}}, {"state": "the path's start", "is": "no minimum, but the point from which DFT's free relaxation began, as the potential's search placed it", "energy_eV": -0.25, "lengths_Å": {"Br127–H128": 1.43, "In96–Br127": 4.1, "O112–H128": 2.68}}, {"state": "the path's end", "is": "a minimum", "energy_eV": -2.02, "lengths_Å": {"Br127–H128": 3.66, "In96–Br127": 2.78, "O112–H128": 0.97}, "stiff_vibrations_per_cm": [3733], "bonded_neighbours_Å": {"In96": "O95 2.07, O93 2.21, O73 2.25, O90 2.26, O112 2.29, Br127 2.78", "O112": "H128 0.97, In103 2.29, In96 2.29, In100 2.30", "Br127": "In96 2.78, In98 3.04, In97 3.18", "H128": "O112 0.97"}, "bader_charges_e": {"In96": 1.88, "O112": -1.31, "Br127": -0.59, "H128": 0.67, "sum over the atoms from the gas": 0.08}, "gap_eV": {"r²SCAN+rVV10": 1.74, "HSE06-D3(BJ)": 2.7}, "dipole_e_Å": 0.02, "other_bonds_since_the_reactants": "In97–Br127 and In98–Br127 formed"}]}, "structures": {"about": "Positions in Å of the reacting groups and the atoms that hold them, with the vacuum along +z. The minima and saddles are r²SCAN+rVV10's. The slab is periodic in its plane, so two bonded atoms may be printed a cell apart.", "the path's start": "O73 -0.29 6.25 10.83; O90 0.25 3.93 12.55; O93 -1.87 7.62 12.86; O95 1.49 6.97 12.86; In96 -0.34 6.03 13.04; In97 2.11 9.08 13.01; In98 -1.76 9.68 13.01; In100 -1.71 3.06 13.12; In103 -3.68 6.35 13.36; O112 -2.02 5.05 13.84; Br127 -0.57 6.04 17.13; H128 -1.51 5.20 16.47", "the path's end": "O73 -0.31 6.26 10.84; O90 0.18 4.03 12.63; O93 -1.99 7.55 12.73; O95 1.61 6.92 12.69; In96 -0.29 6.19 13.10; In97 2.07 9.05 13.06; In98 -1.69 9.62 13.10; In100 -1.67 2.99 13.08; In103 -3.78 6.43 13.28; O112 -2.08 5.06 13.97; Br127 -0.10 8.05 15.16; H128 -2.09 4.99 14.94"}, "run_times": ["search for the step's paths with the learned potential PET-MAD and D3(BJ) (128 atoms): 818 s on 16 vCPUs (AMD EPYC).", "starts for a second search with the learned potential PET-MAD and D3(BJ) (128 atoms): 366 s on 8 vCPUs (AMD EPYC).", "searches for saddles and their ends with a learned potential, and not DFT (128 atoms): 17 s on one shared H100.", "r²SCAN+rVV10 relaxation in VASP, with the learned potential PET-MAD choosing the steps, 2 runs (126 to 128 atoms): 1,007 to 1,172 s each on 32 vCPUs (AMD EPYC, Intel Xeon).", "r²SCAN+rVV10 single point in VASP, after a rough start in RPBE, 4 runs (126 to 128 atoms): 916 to 2,369 s each on 32 vCPUs (AMD EPYC, Intel Xeon).", "r²SCAN+rVV10 relaxation of a molecule in VASP, with the learned potential PET-MAD choosing the steps (2 atoms): 61 s on 8 vCPUs (AMD EPYC).", "r²SCAN+rVV10 single point of a molecule in VASP, after a rough start in RPBE (2 atoms): 95 s on 8 vCPUs (AMD EPYC).", "r²SCAN+rVV10 search for saddles and their ends in VASP, with the learned potential PET-MAD choosing the steps (128 atoms): 5,684 s on 32 vCPUs (AMD EPYC).", "search for the lowest product with the learned potential PET-MAD and D3(BJ) (128 atoms): 620 s on 16 vCPUs (AMD EPYC).", "rev-vdW-DF2 single point of a molecule in VASP, after a rough start in RPBE (2 atoms): 32 s on 8 vCPUs (AMD EPYC).", "RPBE single point of a molecule in VASP, after a rough start in RPBE (2 atoms): 15 s on 8 vCPUs (AMD EPYC).", "HSE06-D3(BJ) single point of a molecule in VASP, after a rough start in RPBE (2 atoms): 23 s on 8 vCPUs (AMD EPYC).", "rev-vdW-DF2 single point in VASP, after a rough start in RPBE, 2 runs (126 to 128 atoms): 769 to 1,253 s each on 16 vCPUs (AMD EPYC).", "RPBE single point in VASP, after a rough start in RPBE, 2 runs (126 to 128 atoms): 500 to 1,375 s each on 16 vCPUs (Intel Xeon).", "HSE06-D3(BJ) single point in VASP, after a rough start in RPBE, 2 runs (126 to 128 atoms): 1,670 to 12,314 s each on 32 vCPUs (AMD EPYC, Intel Xeon).", "r²SCAN+rVV10 force constants by finite differences in VASP, 2 runs (126 to 128 atoms): 8,496 to 14,053 s each on 32 vCPUs (AMD EPYC).", "r²SCAN+rVV10 force constants by finite differences in VASP (2 atoms): 238 s on 8 vCPUs (AMD EPYC)."]}